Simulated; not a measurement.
{"property": "binding of a point defect to a dislocation", "host": "AlN", "host_structure": "wurtzite", "dislocation": "threading edge (a-type) dislocation", "burgers_vector": "1/3⟨11-20⟩, 3.11 Å long", "line": "[0001]", "glide_plane": "{1-100}", "form": "4 ring (rings as seen along the line)", "defect": "interstitial O", "series": ["Interstitials at the threading edge (a-type) dislocation (4 ring) in AlN, by defect", "Interstitial O at the dislocations of AlN, by dislocation"], "definition": "The defect's energy in the perfect crystal less that at its best place found at the core, each over the same cell without it, so that a positive value means attraction. The defect is defined by the atoms added and removed, and may take any shape. The main value has the Fermi level at the middle of each method's own gap, and on each side the charge that HSE06 makes stable there, among those found. The cores' own bands keep their filling.", "cell": "A periodic cell of 680 atoms, 10.0 Å long along the line, has two straight dislocations of opposite sign. Each lies 18 Å from the nearest other, and the cell was strained to cancel its mean stress, except along the line. One dislocation takes the defect.", "method": "Plane-wave PAW DFT in our DFT code, at 0 K, with no vibrations or spin–orbit coupling. Every run has a cutoff of 330 eV (the middle of its fade, and below the program's default for many elements) and Gaussian smearing of 0.01 eV. r²SCAN relaxed the structures, at its own lattice. The values in HSE06 and a dielectric-dependent r²SCAN hybrid (23.6% exact exchange, which is 1/ε∞ in r²SCAN) are single points on those. Each supercell's energy follows our DFT code's search for lower electronic states, magnetic ones included. The reference is a perfect supercell of 672 atoms with the same length along the line. Forces are under 0.02 eV/Å, at the k-point (¼, ¼, ¼). Charged cells have Kumagai and Oba's correction, with r²SCAN's static permittivity (a mean of 8.2), and the two cells are aligned by the potential at the atoms farthest from the cores. A charge counts only where our own test finds its carriers bound to the defect, and not spread through the cell or along a core. A carrier that only a hybrid's own relaxation would trap is missed.", "search": "At the core the learned potential PET-MAD made 96 relaxations, from unlike hollows and other places and from random leaps. At each charge of the main search another learned potential relaxed 76 starts. In 176 more in all, the interstitial had changed places with a near atom. DFT relaxed 26 structures: the lowest of those, and at other charges its own lowest. The perfect crystal was searched likewise, with 33 in DFT.", "known_errors": "This kind of calculation missed its small check against measurements. In Si, r²SCAN binds neutral O 44% and neutral B 90% more strongly than measured, and neutral Au 53% more weakly, though measurements average over sites. A weaker check of sites, mostly against images of nitride alloys, passed with 9 of 10: in eight cases in GaN, AlN and diamond (four from one experiment) r²SCAN puts the solute on the observed side of the core, as its size alone would, and in GaN it picks the dislocation that gathers more Al, but not the one that gathers more Mg. Binding energies in other hosts, and the charge levels, are unchecked. In 15 repeats, a cell with 1.8 times the atoms changed r²SCAN's binding by 0.025 eV (3%) on average, and by up to 0.08 eV (20%) for a charged dopant in GaAs. In 5, a longer line changed it by 0.016 eV (1%) on average. In 29 random cases, two searches from different seeds, one twice as wide and neither with exchanges of atoms, gave main values within 0.05 eV in 25. For a vacancy and an interstitial in SiC they differed by 0.6 and 0.7 eV (19 and 66%). In 6 cases the energy at some charge differed by over 0.1 eV, so the other charges and the levels are less sure. On 67 bindings in 14 semiconductors, r²SCAN in VASP differed by 0.024 eV (2%) on average, and at most by 0.18 eV (43%), for Cu in InP. That leaves out five in which VASP ended in another spin state, and those in which it gave no value. In 58 tests of r²SCAN, PBEsol and RPBE on small cells, these settings gave forces within 0.5% of those at 600 eV with the default cores.", "doubts": ["Some of these results are doubtful; see the notes after them."], "charge": {"at_the_core": 0, "in_the_perfect_crystal": 0}, "by_place": {"about": "r²SCAN's binding at each unlike place that it relaxed, with the charge 0 there and in the perfect crystal.", "columns": ["x from the core's middle (Å)", "y", "the clean site's volume (% over the crystal's)", "nearest atoms", "binding (eV)"], "rows": [[1.3, -1.6, -2.4, "3 Al at 1.77–1.80 Å", 5.51], [-1.4, -1.6, -2.3, "3 Al at 1.77–1.80 Å", 5.36], [-1.4, -1.7, -2.5, "3 Al at 1.72–1.80 Å", 4.48], [0.7, 0.2, 5.4, "1 N + 2 Al at 1.53–1.88 Å", 3.91], [-0.8, 0.3, 7.7, "1 N + 2 Al at 1.52–1.88 Å", 3.85], [0.8, 0.3, 7.3, "1 N at 1.51 Å", 3.77], [-1.2, 1.2, 10.4, "1 N at 1.52 Å", 2.86]]}, "structures_in_r²SCAN": {"about": "Of the main states. Atoms are given in Å from the guest, with z along the line, and at the core y normal to {1-100}. The crystal's nearest neighbours are 1.89 Å apart. An interstitial's clean site is the six nearest atoms of the clean cell. A Löwdin charge depends on its basis, and suits only a comparison of the two places.", "clean_core": {"period_ang": 4.98, "in_4.98_ang_of_line": {"rings_of_3_4_5_or_7_atoms": {"4": 2}, "atoms_without_their_four_usual_neighbours": {"Al bonded to 5 N": 1, "N bonded to 5 Al": 1}}, "shortest_and_longest_bonds_ang": {"Al–N": [1.82, 2.23]}, "least_and_greatest_bond_angle_deg": [71, 149]}, "at_the_core": {"ang_from_the_core's_middle": 2.1, "side": "the extra half-plane's (compressed)", "clean_site's_Voronoi_volume_percent_over_the_crystal's": -2.4, "electron's_potential_energy_at_the_clean_site_over_the_far_atoms'_eV": 0.06, "nearest_atoms": "3 Al at 1.77–1.80 Å", "host_atoms_that_moved_over_0.3_bonds": 3, "Lowdin_charge_e": -0.81, "moment_added_to_the_cell_muB": 0.0, "atoms": ["O 0.00 0.00 0.00", "Al 1.49 -0.63 0.72", "Al -1.34 -0.90 0.76", "Al -0.15 0.23 -1.78", "N -2.62 0.24 0.16", "N 1.40 -0.56 -2.38", "N 2.77 0.52 0.12", "N 1.52 -2.39 0.13", "Al -2.02 1.85 0.94", "N -1.38 -0.97 -2.36", "N -1.36 -2.62 0.14", "N 1.43 -0.61 2.59", "N -1.37 -0.91 2.61", "N -0.69 1.87 2.39", "Al -2.66 0.17 -1.73", "N 0.80 3.09 0.08", "Al -0.08 0.24 3.23", "Al 1.50 -2.37 -1.76", "Al 2.76 0.52 -1.77", "Al 2.37 2.30 0.72", "N -1.72 1.76 -2.31"]}, "in_the_perfect_crystal": {"nearest_atoms": "1 N + 2 Al at 1.47–1.82 Å", "host_atoms_that_moved_over_0.3_bonds": 0, "Lowdin_charge_e": -0.52, "moment_added_to_the_cell_muB": 0.0, "relaxation_volume_from_the_cell's_pressure_ang3": 9.0, "atoms": ["O 0.00 0.00 0.00", "N 0.67 0.39 1.25", "Al 0.47 0.27 -1.65", "Al -1.07 -0.62 1.34", "N -1.13 -0.66 -1.97", "Al 0.56 2.22 1.41", "Al 2.20 -0.63 1.41", "N -2.61 0.29 0.72", "N -1.05 -2.41 0.72", "Al -2.58 0.28 -1.20", "Al -1.05 -2.38 -1.20", "N 0.54 2.12 -1.85", "N 2.11 -0.60 -1.85", "N -1.01 2.99 0.72", "N 2.08 -2.37 0.72", "Al -1.01 2.98 -1.19", "Al 2.07 -2.37 -1.19"]}}, "notes_on_the_results": {"doubts": ["With the guest taken out again, with or without one displaced atom put back on its site, the dislocation relaxed up to 0.23 eV below the clean cell in r²SCAN. In every method such a fall is taken off the binding of each state whose core has changed in that way, which the main one's hasn't. A state that is only about halfway there is unsure by the whole fall, and a level includes any difference between its two charges' falls.", "Atoms over two bonds from the defect moved by up to 0.9 Å, so the core has shifted or been rebuilt, and the value holds for one defect in each 10 Å of line."]}, "run_times": ["r²SCAN relaxation of the host alone in the dipole's cell, with a search for lower electronic states, in our DFT code (680 atoms): 462 s on 16 vCPUs (AMD EPYC).", "a search of a defect's sites and shapes, with the learned potential PET-MAD, 2 runs (672 to 680 atoms): 332 to 634 s each on 16 vCPUs (AMD EPYC, Intel Xeon).", "r²SCAN relaxation of the defect in the dipole's cell, with a search for lower electronic states, in our DFT code, 26 runs (681 atoms): 24 to 152 s each on one H100.", "relaxations with a learned potential, and not DFT, 19 runs (673 to 681 atoms): 8 to 42 s each on one shared H100.", "r²SCAN relaxation of the host after the guest has left, in the dipole's cell, with a search for lower electronic states, in our DFT code, 13 runs (680 atoms): 22 to 47 s each on one H100.", "HSE06 single point of the defect in the dipole's cell, with a search for lower electronic states, in our DFT code, 4 runs (681 atoms): 44 to 49 s each on one H100.", "HSE06 single point of the host alone in the dipole's cell, with a search for lower electronic states, in our DFT code (680 atoms): 38 s on one H200.", "HSE06 single point of the host after the guest has left, in the dipole's cell, with a search for lower electronic states, in our DFT code (680 atoms): 39 s on one H100.", "r²SCAN relaxation of carriers that the clean core traps, in the dipole's cell, with a search for lower electronic states, in our DFT code, 4 runs (680 atoms): 784 to 5,592 s each on 16 vCPUs (AMD EPYC, Intel Xeon).", "r²SCAN relaxation of the host after the guest has left, in the dipole's cell, with a search for lower electronic states, in our DFT code (680 atoms): 2,333 s on 16 vCPUs (Intel Xeon).", "HSE06 single point of carriers that the clean core traps, in the dipole's cell, with a search for lower electronic states, in our DFT code (680 atoms): 1,411 s on 32 vCPUs (Intel Xeon).", "HSE06 single point of the host after the guest has left, in the dipole's cell, with a search for lower electronic states, in our DFT code (680 atoms): 1,830 s on 32 vCPUs (Intel Xeon).", "dielectric-dependent r²SCAN hybrid single point of the defect in the dipole's cell, with a search for lower electronic states, in our DFT code (681 atoms): 57 s on one H100.", "dielectric-dependent r²SCAN hybrid single point of the host alone in the dipole's cell, with a search for lower electronic states, in our DFT code (680 atoms): 60 s on one H200.", "r²SCAN relaxation of the host alone in the perfect supercell, with a search for lower electronic states, in our DFT code (672 atoms): 371 s on 16 vCPUs (AMD EPYC).", "r²SCAN relaxation of the defect in the perfect supercell, with a search for lower electronic states, in our DFT code, 33 runs (673 atoms): 23 to 155 s each on one H100.", "HSE06 single point of the defect in the perfect supercell, with a search for lower electronic states, in our DFT code, 4 runs (673 atoms): 41 to 65 s each on one H100.", "HSE06 single point of the host alone in the perfect supercell, with a search for lower electronic states, in our DFT code (672 atoms): 45 s on one H200.", "dielectric-dependent r²SCAN hybrid single point of the defect in the perfect supercell, with a search for lower electronic states, in our DFT code (673 atoms): 54 s on one H100.", "dielectric-dependent r²SCAN hybrid single point of the host alone in the perfect supercell, with a search for lower electronic states, in our DFT code (672 atoms): 54 s on one H200."]}